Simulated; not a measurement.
{"formula": "BaCuSnP", "space_group": "P4/nmm", "property": "Bader charges", "method": {"name": "r²SCAN+rVV10, with Bader's analysis of the density", "program": "our DFT code", "known_error": "In our tests on over 100 crystals, our DFT code's and VASP's mean charges of an element differed by 0.01 e in the median, and by about 0.3 e at most, in perchlorates, where our DFT code's match a calculation with all the electrons."}, "notes": ["A Bader charge is not an oxidation state: in a salt it's usually smaller, and in an alloy it also counts how the atoms share the space.", "Our own script averages the atoms' charges, and gives any maximum of the density on a bond between two like atoms of a non-metal or metalloid to those atoms.", "Electrons between the atoms, as in an electride, count as an atom's unless the density has a maximum there.", "The values leave out spin–orbit coupling."], "values": {"mean_charges_e": {"Ba": 1.26, "Cu": 0.22, "Sn": -0.39, "P": -1.1}, "mean_basin_volumes_Å3": {"Ba": 27.9, "Cu": 12.8, "Sn": 34.7, "P": 25.2}}, "structure": {"origin_choice": 2, "cell": {"a": 4.132, "c": 11.789}, "sites": [["Ba", "2c", 0.25, 0.25, 0.2254], ["Cu", "2a", 0.75, 0.25, 0], ["Sn", "2b", 0.75, 0.25, 0.5], ["P", "2c", 0.25, 0.25, 0.8985]], "relaxed_in": "r²SCAN+rVV10", "starting_structure": "a calculated one from the Alexandria database"}, "ground_state": {"method": "r²SCAN+rVV10", "program": "our DFT code", "energy_above_hull_meV_per_atom": 83, "magnetic_order": "none"}, "run_times": {"this_property": ["Our DFT code, r²SCAN+rVV10 single point with Bader charges (8 atoms, 432 k-points): 25 s on 4 vCPUs (AMD EPYC)."]}}